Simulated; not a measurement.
{"material": "amorphous SiO₂/largely crystalline HfO₂ with an oxide layer of 75% Sr and 25% Zr", "family": "dipole layers between amorphous silica and largely crystalline hafnia", "design": {"dopant": "Sr", "codopant": "Zr", "share": 25}, "added_cations_1e14_per_cm2": {"Sr": 5.44, "Zr": 1.81}, "method": "Learned potentials made this structure. NEP89 quenched the two films, and PET-MAD relaxed them, and then, with every mass set to 25 u, melted the middle of the stack at 5000 K, held it at 3200 K for 4.5 ps, cooled it to 1400 K in 9 ps and then to 100 K, and relaxed it. r²SCAN at 500 eV (PAW, Γ point, dipole correction) then relaxed it for up to 12 steps, towards 0.12 eV/Å. Atoms tagged 0 stayed where the potentials put them, and those tagged 2 moved as one body. The undoped stacks' and crystalline oxides' values were calculated beforehand in the DFT code, with the same PAW files. A threshold shift is the vacuum step of a blank, which is the same stack with a layer of HfO₂, less this stack's.", "check_against_measurements": "This method missed its check: for six elements, differences between mean shifts were 0.32 V off, where 0.25 was allowed and predicting no change gives 0.44. That supports a large change's direction, and not its size. The other quantities are unchecked. Measured with Sr alone, in other stacks: the most negative of five caps of unknown dose (Kirsch et al., Applied Physics Letters, 2008), whose shifts were 0.25 to 0.6 V in size (Sivasubramani et al., VLSI Symposium 2007). No measured shift was compared for Zr.", "limits": "There is no silicon channel, gate metal or fixed charge, and the layer was put at the interface by hand. The potentials have no explicit long-range electrostatics. PET-MAD's energies favour large dipoles more than r²SCAN's do, so it probably exaggerates differences between layers. The slab's free faces can set its gap. The melt's height is fixed by an assumed volume for each oxide, which the added thickness mostly repeats.", "note": "This is one small glass. Its step scatters from glass to glass by 0.6 to 1.2 V, depending on the layer, so only the mean of many is a prediction. A state's shares are as the DFT code divides it among the atoms, and another division would give other shares.", "zero_of_the_shifts": "The blank only adds HfO₂ to HfO₂, which should shift nothing, yet its vacuum step lies 0.26 ± 0.05 V from that of the stack with no layer, for an unknown cause. So the zero of these shifts is unsure by about that much, and those from the blank were mostly more negative than the measured ones.", "threshold_shift_of_all_cells_V": {"mean": -1.057, "standard_error": 0.075, "cells": 128, "mean_from_the_stack_with_no_layer": -0.793}, "r2SCAN": {"vacuum_step_hafnia_less_silica_eV": -0.328, "slab_gap_eV": 4.153, "highest_filled_state_shares": {"O": 0.93, "Si": 0.0, "Hf": 0.05, "Sr": 0.02, "Zr": 0.0}, "lowest_empty_state_shares": {"O": 0.66, "Si": 0.12, "Hf": 0.02, "Sr": 0.2, "Zr": 0.0}, "threshold_shift_V": -1.26, "largest_force_left_eV_per_angstrom": 0.096, "dopants": {"Sr": {"effective_coordination_number": 5.39, "oxygen_bond_angstrom": 2.537, "share_of_its_oxygens_on_Si": 0.54, "share_of_its_oxygens_on_Hf": 0.46}, "Zr": {"effective_coordination_number": 5.41, "oxygen_bond_angstrom": 2.118, "share_of_its_oxygens_on_Si": 0.08, "share_of_its_oxygens_on_Hf": 0.92}}, "Si_O_Si_bridges": 46, "oxygens_on_one_Si": 5, "O_O_bonds": 0}, "structure_from_the_learned_potentials": {"cell_angstrom": [10.5, 10.5, 29.0], "elements": "O Si O O Si O O O O O O O Si Si O O Si Si O O Si O O O O O O Si Si O Si Si O Si Si Si O Si O O O Si Si O O O O O Si Si O O Si Si O O O O O O Si O O O O Si O O O O Si O O O O Hf O O Hf O O O O O O O Hf O O O O O O Hf O O O O Hf O O O Hf Hf O O Hf Hf O O O O O O O O Hf O Hf O Hf Hf O Hf O Hf O Hf O Hf Hf O Hf O O Hf O Hf Hf O O Hf O Hf Sr O Sr Zr O Sr Sr Sr O O O O Sr O O O O Zr", "tags": "111010100010011100000100100111111011000101011111000100100001010010110010122222112211112221212122112212111122211111121222122221212111212122211211111111111111111111", "positions_angstrom": [[5.155, 4.142, 10.023], [2.049, 6.684, 11.189], [0.961, 2.474, 11.731], [10.174, 3.996, 5.183], [7.265, 1.656, 11.05], [6.128, 1.006, 5.661], [8.039, 1.359, 9.624], [4.032, 7.667, 8.284], [0.287, 7.834, 7.499], [8.171, 8.088, 7.848], [5.775, 1.368, 10.311], [9.475, 1.37, 5.574], [5.433, 10.312, 6.555], [3.63, 4.463, 9.504], [9.69, 8.535, 9.885], [9.866, 1.259, 13.438], [9.619, 8.668, 8.249], [2.504, 10.096, 6.817], [2.319, 4.42, 5.561], [2.261, 8.677, 6.015], [0.765, 8.012, 5.954], [6.816, 6.973, 9.878], [1.303, 0.606, 6.444], [10.314, 9.224, 5.344], [8.449, 7.157, 11.878], [5.412, 8.695, 6.238], [7.575, 3.194, 5.485], [0.721, 2.169, 13.344], [4.292, 8.572, 12.013], [2.569, 3.333, 10.08], [6.89, 6.933, 11.477], [8.761, 0.075, 13.24], [10.414, 4.066, 9.728], [4.936, 7.294, 6.98], [5.811, 4.052, 11.525], [1.147, 3.8, 10.78], [6.409, 2.52, 7.787], [6.594, 1.3, 8.848], [6.242, 6.45, 7.427], [3.202, 5.837, 10.176], [8.523, 5.543, 8.407], [9.748, 8.125, 11.469], [10.264, 0.127, 6.228], [9.528, 9.404, 12.434], [1.38, 5.155, 11.648], [4.274, 9.811, 13.001], [6.351, 5.512, 12.07], [5.853, 7.984, 12.153], [9.132, 2.937, 5.891], [0.816, 5.0, 5.815], [6.099, 10.469, 8.038], [1.884, 7.811, 9.954], [6.217, 2.586, 6.162], [9.75, 4.507, 8.281], [3.234, 7.318, 12.237], [9.269, 3.171, 7.496], [0.504, 5.069, 7.413], [4.152, 6.164, 6.104], [0.719, 6.55, 5.251], [4.039, 9.162, 10.489], [3.755, 4.588, 6.334], [7.231, 3.204, 11.481], [2.544, 9.824, 8.409], [3.454, 4.271, 7.898], [4.794, 3.471, 12.6], [7.463, 6.754, 8.42], [2.478, 5.751, 14.997], [7.603, 0.661, 12.22], [3.888, 0.28, 6.414], [4.923, 3.544, 5.836], [3.12, 8.566, 9.269], [9.679, 10.195, 7.691], [3.749, 2.348, 18.15], [2.705, 2.461, 21.797], [10.479, 2.453, 21.992], [4.109, 7.702, 22.287], [2.737, 0.704, 23.748], [7.988, 0.705, 23.748], [10.036, 4.218, 18.286], [3.907, 0.705, 20.094], [10.473, 5.949, 21.996], [7.983, 4.204, 23.763], [0.881, 5.564, 18.889], [6.601, 7.768, 19.711], [6.029, 5.842, 18.186], [3.376, 6.504, 17.939], [9.356, 4.2, 22.287], [2.733, 4.201, 23.758], [0.298, 0.698, 23.807], [1.557, 9.916, 17.783], [2.696, 5.947, 21.8], [6.567, 0.607, 19.776], [7.946, 5.947, 21.802], [7.521, 5.896, 19.697], [7.955, 2.463, 21.802], [10.479, 9.448, 21.988], [3.959, 9.363, 18.265], [3.9, 7.699, 20.174], [1.446, 2.452, 23.38], [7.985, 7.7, 23.753], [1.327, 7.889, 19.701], [5.544, 7.707, 23.817], [5.201, 7.729, 18.154], [0.008, 0.741, 18.389], [0.516, 1.258, 16.402], [9.027, 4.156, 20.134], [4.109, 4.204, 22.287], [6.697, 2.455, 23.384], [5.225, 9.452, 21.995], [6.341, 2.327, 17.886], [9.111, 0.711, 20.127], [0.657, 7.259, 16.614], [9.063, 7.691, 20.181], [3.577, 4.278, 19.944], [4.785, 7.577, 16.061], [0.294, 7.701, 23.812], [5.135, 3.96, 18.115], [5.549, 0.704, 23.81], [9.361, 7.698, 22.284], [5.542, 4.204, 23.816], [7.806, 9.44, 19.587], [4.114, 0.706, 22.283], [2.733, 7.7, 23.754], [6.693, 5.953, 23.387], [5.23, 2.456, 21.994], [7.667, 2.349, 19.645], [5.222, 5.955, 22.001], [2.542, 9.497, 19.65], [2.703, 9.451, 21.799], [2.572, 6.151, 19.722], [2.654, 7.278, 16.162], [9.015, 2.313, 18.092], [1.445, 9.448, 23.379], [4.137, 0.567, 16.257], [7.955, 9.451, 21.8], [2.575, 2.349, 19.734], [0.291, 4.199, 23.813], [9.366, 0.7, 22.282], [6.695, 9.452, 23.381], [8.038, 10.353, 14.625], [9.37, 9.45, 18.217], [1.441, 5.948, 23.384], [6.52, 4.044, 19.827], [5.099, 0.621, 18.243], [3.6, 1.396, 11.909], [0.583, 7.367, 11.952], [4.779, 5.422, 14.321], [10.286, 7.526, 18.393], [6.422, 9.485, 17.758], [0.142, 5.859, 14.382], [8.952, 2.293, 15.63], [2.13, 3.485, 16.104], [10.102, 4.343, 16.363], [1.054, 2.835, 18.559], [4.632, 4.168, 16.268], [0.409, 3.512, 14.104], [5.718, 9.603, 15.058], [8.844, 6.016, 18.186], [2.021, 1.406, 13.977], [2.313, 8.912, 15.075], [1.34, 0.676, 19.947], [2.216, 0.14, 15.881]]}, "structure_after_r2SCAN": {"cell_angstrom": [10.5, 10.5, 29.0], "elements": "O Si O O Si O O O O O O O Si Si O O Si Si O O Si O O O O O O Si Si O Si Si O Si Si Si O Si O O O Si Si O O O O O Si Si O O Si Si O O O O O O Si O O O O Si O O O O Si O O O O Hf O O Hf O O O O O O O Hf O O O O O O Hf O O O O Hf O O O Hf Hf O O Hf Hf O O O O O O O O Hf O Hf O Hf Hf O Hf O Hf O Hf O Hf Hf O Hf O O Hf O Hf Hf O O Hf O Hf Sr O Sr Zr O Sr Sr Sr O O O O Sr O O O O Zr", "tags": "111010100010011100000100100111111011000101011111000100100001010010110010122222112211112221212122112212111122211111121222122221212111212122211211111111111111111111", "positions_angstrom": [[5.149, 4.13, 10.045], [2.026, 6.704, 11.162], [0.864, 2.519, 11.662], [10.174, 3.996, 5.183], [7.123, 1.589, 11.078], [6.128, 1.006, 5.661], [7.996, 1.402, 9.681], [4.032, 7.667, 8.284], [0.287, 7.834, 7.499], [8.171, 8.088, 7.848], [5.691, 1.364, 10.254], [9.475, 1.37, 5.574], [5.433, 10.312, 6.555], [3.63, 4.468, 9.512], [9.656, 8.574, 9.882], [9.594, 1.341, 13.223], [9.619, 8.668, 8.249], [2.504, 10.096, 6.817], [2.319, 4.42, 5.561], [2.261, 8.677, 6.015], [0.765, 8.012, 5.954], [6.812, 6.99, 9.871], [1.303, 0.606, 6.444], [10.314, 9.224, 5.344], [8.419, 7.162, 11.885], [5.412, 8.695, 6.238], [7.575, 3.194, 5.485], [0.396, 2.32, 13.232], [4.268, 8.616, 11.965], [2.54, 3.358, 10.063], [6.853, 6.938, 11.471], [8.602, 0.049, 13.197], [10.371, 4.094, 9.723], [4.936, 7.294, 6.98], [5.723, 4.064, 11.583], [1.119, 3.834, 10.738], [6.409, 2.52, 7.787], [6.594, 1.3, 8.848], [6.242, 6.45, 7.427], [3.235, 5.856, 10.185], [8.523, 5.543, 8.407], [9.709, 8.16, 11.457], [10.264, 0.127, 6.228], [9.47, 9.389, 12.47], [1.361, 5.192, 11.582], [4.181, 9.865, 12.928], [6.362, 5.506, 12.057], [5.806, 7.984, 12.137], [9.132, 2.937, 5.891], [0.816, 5.0, 5.815], [6.099, 10.469, 8.038], [1.866, 7.8, 9.907], [6.217, 2.586, 6.162], [9.75, 4.507, 8.281], [3.194, 7.368, 12.215], [9.269, 3.171, 7.496], [0.504, 5.069, 7.413], [4.152, 6.164, 6.104], [0.719, 6.55, 5.251], [4.058, 9.139, 10.436], [3.755, 4.588, 6.334], [7.06, 3.085, 11.673], [2.544, 9.824, 8.409], [3.454, 4.271, 7.898], [4.608, 3.62, 12.621], [7.463, 6.754, 8.42], [1.83, 6.109, 14.626], [7.4, 0.45, 12.132], [3.888, 0.28, 6.414], [4.923, 3.544, 5.836], [3.113, 8.563, 9.252], [9.679, 10.195, 7.691], [2.856, 2.636, 17.739], [1.912, 2.864, 21.434], [9.686, 2.856, 21.629], [3.316, 8.105, 21.924], [1.944, 1.107, 23.385], [7.195, 1.107, 23.386], [9.218, 4.663, 17.901], [3.116, 1.054, 19.738], [9.68, 6.352, 21.633], [7.19, 4.606, 23.4], [0.082, 5.988, 18.488], [5.779, 8.149, 19.441], [5.23, 6.27, 17.872], [2.557, 6.89, 17.607], [8.562, 4.602, 21.924], [1.94, 4.604, 23.395], [-0.495, 1.101, 23.444], [0.489, 9.987, 17.582], [1.903, 6.35, 21.437], [5.809, 1.025, 19.461], [7.153, 6.35, 21.439], [6.783, 6.341, 19.328], [7.162, 2.866, 21.439], [9.686, 9.85, 21.625], [2.958, 9.845, 17.69], [3.102, 8.15, 19.756], [0.653, 2.855, 23.017], [7.192, 8.103, 23.39], [0.517, 8.231, 19.479], [4.751, 8.11, 23.454], [4.349, 8.108, 17.902], [-0.828, 1.095, 18.085], [0.039, 1.626, 16.244], [8.248, 4.57, 19.752], [3.316, 4.606, 21.924], [5.904, 2.858, 23.021], [4.432, 9.855, 21.632], [5.491, 2.766, 17.656], [8.338, 1.131, 19.782], [-0.05, 7.554, 16.233], [8.286, 8.096, 19.797], [2.792, 4.653, 19.555], [4.087, 7.927, 15.795], [-0.499, 8.104, 23.449], [4.31, 4.405, 17.902], [4.756, 1.106, 23.447], [8.568, 8.101, 21.921], [4.748, 4.606, 23.453], [6.98, 9.818, 19.273], [3.321, 1.108, 21.92], [1.94, 8.103, 23.392], [5.9, 6.355, 23.024], [4.437, 2.859, 21.631], [6.893, 2.775, 19.294], [4.429, 6.358, 21.638], [1.713, 9.859, 19.304], [1.91, 9.854, 21.436], [1.718, 6.544, 19.373], [1.954, 7.631, 15.784], [8.215, 2.698, 17.687], [0.652, 9.851, 23.016], [3.782, 0.936, 15.901], [7.162, 9.854, 21.437], [1.757, 2.727, 19.378], [-0.502, 4.602, 23.45], [8.572, 1.102, 21.919], [5.902, 9.855, 23.018], [7.875, 10.398, 14.584], [8.444, 9.872, 17.84], [0.648, 6.35, 23.021], [5.753, 4.491, 19.516], [4.352, 1.049, 17.922], [3.377, 1.52, 12.166], [0.544, 7.396, 11.892], [4.195, 5.739, 14.122], [9.583, 8.046, 17.986], [5.574, 9.83, 17.551], [-0.518, 6.088, 14.09], [8.484, 2.565, 15.23], [1.442, 3.844, 15.879], [9.345, 4.665, 15.965], [0.21, 3.314, 18.341], [3.813, 4.579, 16.061], [-0.116, 3.696, 13.812], [5.446, 9.843, 15.032], [8.078, 6.483, 17.781], [1.683, 1.722, 14.016], [1.654, 9.382, 14.863], [0.558, 1.058, 19.565], [1.775, 0.428, 15.938]]}, "run_times": ["melt and quench of 2 cells with the learned potential PET-MAD, 64 runs (162 atoms): 3,407 to 6,170 s each on 4 vCPUs (AMD EPYC).", "r²SCAN relaxation, 128 runs (162 atoms): 111 to 1,262 s each on 16 vCPUs (AMD EPYC, Intel Xeon).", "HSE06 single point, 4 runs (162 atoms): 439 to 702 s each on 16 vCPUs (AMD EPYC)."]}